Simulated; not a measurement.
{"formula": "TmPt2", "space_group": "Fd-3m", "property": "relaxed structure and ground state", "method": {"name": "r²SCAN", "program": "our DFT code", "spin_orbit_shift_from": {"band gap": "r²SCAN+SOC in VASP"}, "in_general": "The crystal is relaxed with density functional theory in our DFT code, a plane-wave PAW code, using r²SCAN, a meta-GGA functional, with spin. DFT starts from a learned potential's guess (PET-MAD or PET-OMat) where that lies near the starting structure, and from the starting structure too where the guess goes far. A few collinear magnetic orders are tried wherever a moment survives, and the relaxation keeps the starting symmetry unless such an order lowers it. All this is at 0 K, for perfectly ordered crystals, without zero-point energy, spin–orbit coupling, a Hubbard U or long-range dispersion forces.", "caveats": ["Holding 4f in the core leaves false steps in formation energy. Beyond La's own error against measurement, our sesquioxides in plain r²SCAN are bound too weakly by 0.4 eV for each Pr, 0.25 for Nd and 0.1 for Sm, and too strongly by up to 0.1 for Tb to Er and 0.2 for Tm.", "The steps are smaller in alloys. The energy above competing phases mostly cancels these steps. A frozen 4f shell overstates the lanthanides' contraction. In our r²SCAN tests against measured cells, insulators' volumes were typically 2% too large with Pr or Nd and 1 to 2% too small with Dy to Tm, against 0.5% too large with Y, La or Lu.", "Our PAW files hold the 4f electrons of Tm in the core, as those of a trivalent ion, so its 4f moments and levels are left out unless a method treats that shell by name."]}, "notes": ["Tm is calculated as trivalent, with its 4f electrons held in the core, so their moment and levels are left out. Its PAW file is pslibrary's, regenerated by Quantum ESPRESSO 7.5's atomic code with an added f projector that was set by agreement with VASP.", "Holding 4f in the core leaves false steps in formation energy. Beyond La's own error against measurement, our sesquioxides in plain r²SCAN are bound too weakly by 0.4 eV for each Pr, 0.25 for Nd and 0.1 for Sm, and too strongly by up to 0.1 for Tb to Er and 0.2 for Tm. Gd's and Lu's, with 4f in the valence, are 0.15 and 0.2 too weak on that scale. The steps are smaller in alloys. The energy above competing phases mostly cancels these steps. A frozen 4f shell overstates the lanthanides' contraction. In our r²SCAN tests against measured cells, insulators' volumes were typically 2% too large with Pr or Nd and 1 to 2% too small with Dy to Tm, against 0.5% too large with Y, La or Lu."], "structure": {"origin_choice": 2, "cell": {"a": 7.585}, "sites": [["Tm", "8a", 0.125, 0.125, 0.125], ["Pt", "16d", 0.5, 0.5, 0.5]], "relaxed_in": "r²SCAN", "starting_structure": "a measured one from the Crystallography Open Database", "before_relaxation": {"space_group": "Fd-3m", "origin_choice": 2, "cell": {"a": 7.556}, "sites": [["Tm", "8a", 0.125, 0.125, 0.125], ["Pt", "16d", 0.5, 0.5, 0.5]]}}, "values": {"volume_Å3_per_atom": 18.18, "density_g_per_cm3": 17.02, "band_gap_eV": 0.0, "band_gap_with_spin_orbit_eV": 0.0, "magnetic_order_without_4f_moments": "none"}, "measured": ["Measured at an unlisted temperature: a = 7.556 Å (Moriarty et al., Acta Crystallographica 21, 840, 1966; COD 2310232). The relaxed volume is 1.2% larger."], "notes_on_the_results": {"notes": ["Relaxed TmPt₂: space group Fd-3m, 6 atoms in the primitive cell, 18.18 Å³ per atom, 17.02 g/cm³", "Neighbours: Tm has 12 Pt at 3.14 Å and 4 Tm at 3.28 Å. Pt has 6 Pt at 2.68 Å and 6 Tm at 3.14 Å [icosahedron].", "Formation energy: −1.208 eV per atom, from hcp Tm (space group P6_3/mmc; taken without spin, though weak 5d moments would lower it by about 25 meV per atom) and fcc Pt (space group Fm-3m).", "Magnetism: no moments. No lower state came from starting with parallel or opposed spins. Tm's 4f moment is left out, since its 4f electrons are held in the core.", "Band gap (r²SCAN): none, so it is a metal. The density of states at the Fermi level, averaged over about 0.1 eV, is 0.56 per eV per atom.", "In VASP's r²SCAN it is a metal with spin–orbit coupling and without it. The coupling lowers the density of states at the Fermi level by 0.03 per eV per atom, which would take the value in our DFT code's r²SCAN to 0.53.", "In VASP's r²SCAN the coupling raises the formation energy by 0.028 eV per atom, which would take the value in our DFT code's r²SCAN to −1.180."]}, "run_times": {"this_calculation": ["Our DFT code, r²SCAN single point, 11 runs: from 7 s (6 atoms, 7×7×7 k-mesh, light settings) to 34 s (12 atoms, 256 k-points, spin-polarised, light settings) on 4 vCPUs (Intel Xeon), summing to 2.6 min.", "Our DFT code, r²SCAN single point (12 atoms, 216 k-points, spin-polarised, light settings): 13 s on 16 vCPUs (Intel Xeon).", "Our DFT code, r²SCAN relaxation (6 atoms, 7×7×7 k-mesh, 5 steps): 11 s on 4 vCPUs (Intel Xeon).", "Our DFT code, r²SCAN single point with band energies (6 atoms, 432 k-points, bands at 72 k-points): 16 s on 4 vCPUs (Intel Xeon)."]}}